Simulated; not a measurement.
{"formula": "CdCl2", "space_group": "R-3m", "property": "shifts of the vibrations at Γ with pressure", "method": {"name": "harmonic modes at Γ, from force constants by displacements in r²SCAN+rVV10, in cells with 2% less and more volume, with the shape and atoms relaxed", "program": "The DFT code, with our own scripts for the modes and their slopes", "known_error": "In our tests on 14 insulators without moments, half of 62 measured slopes, all under 10 cm⁻¹ per GPa, were met within 0.4, and nine in ten within 1.1."}, "notes": ["A Grüneisen parameter is −d ln ν/d ln V, and a slope is that times the frequency over the bulk modulus, both at zero pressure and 0 K.", "In our tests, two codes' Grüneisen parameters differed by up to 0.15 for lines above 170 cm⁻¹, and mostly by up to 0.4 for those from 90 to 150, and none under 90 was compared. For a line near 90 cm⁻¹ that pressure softens fast, they were −5.9 and −4.4.", "Polar modes are taken at their transverse frequencies.", "The remaining notes are on the crystal's structure and ground state.", "The gap of a halide in r²SCAN+rVV10 is typically 25 to 35% too narrow, by our tests."], "structure": {"cell": {"a": 3.833, "c": 17.45}, "sites": [["Cd", "3a", 0, 0, 0], ["Cl", "6c", 0, 0, 0.2511]], "relaxed_in": "r²SCAN+rVV10", "starting_structure": "a measured one from the Crystallography Open Database"}, "values": {"highest_mode_slope_cm-1_per_GPa": 11.1, "highest_mode_gruneisen_parameter": 1.0, "least_gruneisen_parameter_of_modes_from_50_cm-1": 0.16, "modes": [{"frequency_cm-1": 136, "symmetry": "Eg", "allowed_in": "Raman", "gruneisen_parameter": 1.0, "slope_cm-1_per_GPa": 6.8, "kinetic_energy_and_motion": "Cl 100%"}, {"frequency_cm-1": 158, "symmetry": "Eu", "allowed_in": "infrared", "gruneisen_parameter": 0.7, "slope_cm-1_per_GPa": 5.5, "kinetic_energy_and_motion": "Cl 61%, Cd 39%; stretches Cd–Cl"}, {"frequency_cm-1": 208, "symmetry": "A2u", "allowed_in": "infrared", "gruneisen_parameter": 0.16, "slope_cm-1_per_GPa": 1.6, "kinetic_energy_and_motion": "Cl 61%, Cd 39%"}, {"frequency_cm-1": 233, "symmetry": "A1g", "allowed_in": "Raman", "gruneisen_parameter": 1.0, "slope_cm-1_per_GPa": 11.1, "kinetic_energy_and_motion": "Cl 100%"}], "bulk_modulus_GPa": 21, "percent_change_of_axes_for_1_percent_of_volume": {"a": 0.14, "c": 0.72}}, "ground_state": {"method": "r²SCAN+rVV10", "program": "dft", "energy_above_hull_meV_per_atom": 0, "magnetic_order": "none"}, "notes_on_the_results": {"notes": ["A separate calculation of its harmonic spectrum, by frozen waves, found no imaginary mode at its own wavevectors."]}, "run_times": {"this_property": ["r²SCAN+rVV10 relaxation in a fixed cell, 5 runs (3 atoms, 500 k-points): from 8 s (1 step) to 11 s (3 steps) on 4 vCPUs (AMD EPYC), summing to 47 s.", "r²SCAN+rVV10 finite-difference Γ-point phonons with their ground state, 3 runs (3 atoms, 196 k-points): 11 to 33 s each on 4 vCPUs (Intel Xeon), summing to 55 s.", "Together these used 6.8 vCPU-minutes."]}}